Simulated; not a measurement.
{"formula": "Zr2C", "space_group": "Fd-3m", "property": "surface energy and work function", "of": {"face": "(1 0 0)", "termination": "Zr2C, with Zr2C at 2.36 Å beneath it as cut"}, "method": {"name": "r²SCAN on a slab", "program": "dft", "known_error": "In our r²SCAN tests, work functions were 0.2 eV too low on average and up to 0.7 (37 faces of 16 crystals), and five elements' mean surface energies within 21% of measurement; compounds' are untested."}, "notes": ["The surface stress is rough: in our test on one face of a metal, it went from 0.8 to 1.9 N/m with the mesh and the thickness.", "The cut breaks 36.0 Zr–Zr (3.15 to 3.51 Å) and 9.0 Zr–C (2.29 Å) bonds per nm², for the two new faces together.", "The slab is bare and stoichiometric. A learned potential (PET-OMat) chose its cut and starting positions, from which r²SCAN relaxed it. A reconstruction may have been missed, and no other thickness was tried."], "structure": {"origin_choice": 2, "cell": {"a": 9.428}, "sites": [["Zr", "32e", 0.2432, 0.2432, 0.2432], ["C", "16c", 0, 0, 0]], "relaxed_in": "r²SCAN", "starting_structure": "a calculated one from the Open Quantum Materials Database", "slab": {"atoms": 36, "thickness_A": 14.1, "surface_cell": {"a": 6.67, "b": 6.67, "gamma": 90.0}}}, "values": {"surface_energy_J_per_m2": 1.84, "work_function_eV": 3.52, "tensile_surface_stress_averaged_over_directions_N_per_m": 1.9, "outer_atoms_move_out_from_slab_middle_A": {"Zr": {"least": -0.18, "greatest": -0.06}, "C": 0.02}}, "ground_state": {"method": "r²SCAN", "program": "dft", "energy_above_hull_meV_per_atom": 0, "magnetic_order": "none"}, "run_times": {"this_property": ["The learned potential PET-OMat, first guess at the structure, which DFT may not use (12 atoms): 9 s on 4 vCPUs (AMD EPYC).", "The learned potential PET-OMat, screening and relaxations of candidate slabs, 3 runs (at most 112 atoms): from 49 s (1 face) to 4.2 min (8 faces) on 16 vCPUs, summing to 5.8 min.", "r²SCAN relaxation in a fixed cell, 5 runs (cell with vacuum): from 23 s (24 atoms, 36 k-points, 5 steps) to 71 s (48 atoms, 24 k-points, 5 steps) on 16 vCPUs (AMD EPYC), summing to 4.2 min.", "r²SCAN single point, 6 runs: from 19 s (24 atoms, 81 k-points, cell with vacuum) to 96 s (24 atoms, 540 k-points) on 16 vCPUs (AMD EPYC), summing to 5.7 min.", "r²SCAN single point, 3 runs (12 atoms): from 51 s (1,134 k-points) to 82 s (1,080 k-points) on 4 vCPUs (AMD EPYC), summing to 3.2 min.", "Together these used 4.4 vCPU-hours.", "These runs were for 5 cuts of its faces together."]}}